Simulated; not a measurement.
{"title": "A matched pair for the selective deposition of HfO₂: Hf(NMe₂)₄, with Si(nPr)(OMe)₃ as the inhibitor, on Mo(110) and on HfO₂", "precursor": "Hf(NMe₂)₄ [tetrakis(dimethylamido)hafnium]", "inhibitor": "Si(nPr)(OMe)₃ [trimethoxy(propyl)silane]", "co-reactant": "H₂O [water]", "series": ["Selective deposition: Hf(NMe₂)₄ [tetrakis(dimethylamido)hafnium], after Si(nPr)(OMe)₃ [trimethoxy(propyl)silane], on two surfaces. The first is each member in turn, and the second is amorphous HfO₂ with 6.7 OH per nm²", "Selective deposition: Hf(NMe₂)₄ [tetrakis(dimethylamido)hafnium], after each inhibitor, on two surfaces. The first is bare Mo(110), and the second is amorphous HfO₂ with 6.7 OH per nm²"], "method": "Plane-wave PAW DFT, on periodic slabs. Learned potentials quenched any glass and proposed the poses and paths, and r²SCAN+rVV10 refined the lowest, so it gives the structures, bond lengths and charges. The other functionals' energies are single points on those structures, with hybrids only where the slab has a gap. A lower pose or path may exist, and only a few sorts of first reaction were searched. On a layer those were up to three sorts at what is left of the surface, and one attack on the inhibitor.", "known_errors": "Such calculations failed our test of whether they predict a measured selectivity. A kinetic rule, which we fixed beforehand, turned their energies into a call of growth on one surface, on the other, or with no selectivity. It was right for 22 of 50 published cases (44%), where always saying “no selectivity” is right for 25. Of the 25 selective cases it got 6 and had 3 backwards, and it called 9 of the other 25 selective. Where all the functionals agreed it was right for 19 of 38. On 24 further cases it got 11, as does that same guess. This tests the slabs, the energies and that rule together, and says nothing of any one energy's accuracy. The simpler comparisons of rates that are given here weren't tested themselves, and neither they nor the methods' agreement should be read as a forecast of whether or where a film grows. Each surface is one small, ideal patch, which is taken to stay as it is. A rate is that of the most reactive site that was found, however scarce, so a face with few such sites can seem as reactive as one with many. Steps, grain boundaries, dirt, later reactions, the precursor's decomposition in the gas and the growth of nuclei are left out, so a ratio of first steps' rates isn't a film's selectivity. This method's transition states missed our check against measurements: r²SCAN+rVV10 put 18 of 19, mostly of small molecules on silicon and metals, lower against the gas than experiments do, and was off by 0.38 eV on average (76% of their mean size, or 3.7 decades in a rate at 250 °C), and rev-vdW-DF2 by 0.30 eV (59%). A second check judged r²SCAN+rVV10's mean errors by pass marks that we fixed beforehand. Its measurements are mostly of small molecules, and its desorptions mostly of weakly bound ones, near 200 K. The 55 free-energy barriers to desorption from metals were 22% off, mostly too high, which passes, but is no better than guessing one value for all (rev-vdW-DF2 was 30% off, mostly too low, and misses). Without Au and Ag r²SCAN+rVV10's error is 32%, which would miss. The 31 on bare oxides and graphite were 18% off, which passes (rev-vdW-DF2 was 29% off, and misses). The 20 prefactors of desorption were 1.5 decades off, mostly too high, which only just passes, but is no better than guessing one value for all. The 16 free-energy barriers to a first reaction on metals were 26% off, mostly too low, which misses (rev-vdW-DF2 was 26% off, mostly too low, and misses). The 14 free-energy barriers to a layer's decomposition on metals were 51% off, mostly too high, which misses, and is no better than guessing one value for all (rev-vdW-DF2 was 50% off, and misses). The worst was four times too high, in a perfect layer that left its fragments no free site, and 3 more layers gave no value. The 10 chances that a precursor reacts at a collision were 4.2 decades off, too high in 8, which misses, and is no better than guessing one value for all (rev-vdW-DF2 was 4.0 decades off, too high in 8, and misses). About half of those references are our estimates from the dose that saturates a face, whereas the calculation is for its best site. The 12 chances that H₂ or CH₄ reacts at a collision with a metal were 1.6 decades off, too high in 12, which passes (rev-vdW-DF2 was 1.0 decades off, too high in 10, and passes). The 43 full layers' densities were 27% off, which misses. On metals the outcome was right for 42 of 43 molecules that react on heating, and 18 of 27 that leave whole, which misses. Another 5 of its slowest cases hadn't ended. No rate was checked for a precursor of Mo, Ru or Hf, on a native oxide, or for any precursor on a layer.", "definitions": "Energies are electronic ones, in eV, with no zero-point term. A binding energy, a top and a reaction energy count from the surface and the molecule apart, and are negative where they lie lower. A reaction's top is its highest saddle, or what stands in for one, and its products may lie higher still. Its barrier is that top above the whole molecule's bound state, as it's given. No barrier was searched between that state and the gas or a path's start, so the desorption barrier is taken as the binding's size. A reaction's values are those of the site where its path was followed, and its product may lie lower at another. A table of the fastest reaction's rates takes each method's own fastest at each temperature. But on a layer each reaction's way in from the gas was followed too, and gives the top where it's the harder step. A layer's loss counts from the intact layer, with any co-reactant apart. It's that of one of the better-held molecules, so a weaker one may go sooner, and the last ones later. A method that has no value for it is given r²SCAN+rVV10's in the fates. Those and the uptakes are a freshly dosed layer's, before any co-reactant. A star marks what is bound to the surface, and ·H a molecule or ligand that has taken up a hydrogen.", "rates": {"about": "Rates are by transition-state theory, from each named method's energies on r²SCAN+rVV10's structures, with a value for each temperature. The spread is the range of the methods' logarithms. rev-vdW-DF2 and optB88-vdW are close kin, so their agreement shows little. Gases are ideal, with their translation, rigid rotation, symmetry number and spin. Calculated vibrations are r²SCAN+rVV10's harmonic ones, of the whole molecule and of the surface's light atoms that it engages. A small imaginary one counts as real, and any under 50 cm⁻¹ is raised to that. Estimated vibrations come from a rule of ours, which turns a gas's rigid motions into soft vibrations and is fitted to calculated ones, so their prefactors are only typical ones. On 919 calculated states, most of them outside that fit, it misses the free energy's thermal part by 12% on average (about 13-fold in a rate at 280 °C), and by far more with bulky ligands, so it's shifted to match a like calculated state where there is one. For a bulky precursor that is bonded or reacting on an insulator's layer, that shift instead comes from fits of ours to how tightly its structure is held, made on about 4,000 calculated states. With each face left out in turn, they miss those states' thermal part by 5% on average (about threefold in a rate at 250 °C). They're less sure in the most crowded states, and at a top that is no saddle. On a conductor's layer the same fits are used, and are less sure, since they were made on insulators. They're corrected there by half of their mean miss on the clean face, for that precursor or else for others. Every site is taken to cover 0.2 nm², to match the calculated one, to ignore its neighbours and to trap each molecule that strikes it while it's empty. Desorption follows from that by detailed balance. “At once” marks a constant over kT/h, about 10¹³ s⁻¹, where this theory fails and no spread is given. A reaction's rate is how fast an unreacted site is converted for good, if that were its only reaction. A product can fall back until its by-product leaves, or until a further step uses it up, which is assumed to take a second. Only the time that a site spends unreacted is counted, so a rate can exceed that step's. A layer's group that leaves as a molecule counts as lost only once it's in the gas. An H atom that splits off an arriving molecule on a metal is assumed not to return. The rate includes the wait for a molecule, so it can't exceed the collisions, and methods that all reach that limit may still differ on the barrier. Tunnelling, other conformers and a weakly bound molecule's free gliding are left out, so the spread isn't the whole error. These are single steps on an ideal face, and not rates of growth.", "celsius": [150, 250, 350], "pressures_Pa": {"precursor": 10, "inhibitor": 100, "co-reactant": 100}}, "surfaces": {"Mo(110)": {"is": "bare Mo(110)", "work_function_eV": {"r²SCAN+rVV10": 4.74}}, "HfO₂": {"is": "amorphous HfO₂ with 6.7 OH per nm²", "note": "This is one patch of 1.2 nm² of one glass, whose sites differ from each other and from other patches'.", "slab's_band_edges_from_the_vacuum_eV": {"r²SCAN+rVV10": {"highest_filled": -5.69, "lowest_empty": -1.4}, "HSE06-D3(BJ)": {"highest_filled": -6.39, "lowest_empty": -1.07}}}}, "precursor_on_the_clean_surfaces": {"Mo(110)": {"cell": "1.12 nm², 64 atoms before the gas, 3×3 k-points and 510 eV", "whole_molecule": {"held_by": "3 bonds between its Hf and the face's Mo and 3 bonds between its N and the face's Mo", "shortest_distances_Å": {"its Hf to the face's Mo": 2.95, "its N to the face's Mo": 2.3}, "its_most_stretched_bond": "Hf–N, by 7%", "bader_charge_of_the_bound_molecule_e": -0.42, "binding_energy_eV": {"r²SCAN+rVV10": -3.72, "rev-vdW-DF2": -3.24, "optB88-vdW": -3.25, "spread": "0.48 eV (13%)"}, "vibrations": "calculated", "desorption": {"log10_rate_constant_per_second": {"r²SCAN+rVV10": [-20.9, -12.5, -6.8], "rev-vdW-DF2": [-15.3, -7.9, -3.0], "optB88-vdW": [-15.4, -8.0, -3.0], "spread": [5.6, 4.6, 3.8]}}}, "fastest_reaction_by_r²SCAN+rVV10_at_250_C": {"equation": "Hf(NMe₂)₄ → C₈H₂₃HfN₄* + H*, by C–H scission", "sort": "scission of one of its C–H bonds", "lengths_at_its_top_Å": {"C–H, parting": 1.51}, "bader_charge_of_the_gas's_atoms_at_its_end_e": -1.26, "reaction_energy_eV": {"r²SCAN+rVV10": -4.46, "rev-vdW-DF2": -3.91, "optB88-vdW": -3.82, "spread": "0.64 eV (14%)"}, "vibrations": "calculated"}, "other_reactions": [{"equation": "Hf(NMe₂)₄ → Hf(NMe₂)₃* + NMe₂*", "doubts": ["Some of these results are doubtful; see the notes after them."], "r²SCAN+rVV10": {"reaction_energy_eV": -3.84}, "notes_on_the_results": {"doubts": ["At 250 °C its product mostly falls back.", "One of its bonds parts where no saddle was located, so its saddle is that of another stage."]}}]}, "HfO₂": {"cell": "1.19 nm², 105 atoms before the gas, 1×1 k-points and 540 eV", "doubts": ["Some of these results are doubtful; see the notes after them."], "whole_molecule": {"held_by": "1 bond between its Hf and the face's O, 1 bond between its N and the face's Hf and 1 hydrogen bond between its N and the face's H", "shortest_distances_Å": {"its Hf to the face's O": 2.13, "its N to the face's Hf": 2.33, "its N to the face's H": 1.88}, "its_most_stretched_bond": "Hf–N, by 11%", "bader_charge_of_the_bound_molecule_e": 0.07, "binding_energy_eV": {"r²SCAN+rVV10": -2.19, "rev-vdW-DF2": -1.83, "optB88-vdW": -2.14, "HSE06-D3(BJ)": -2.18, "ωB97M-V": -2.24, "spread": "0.41 eV (19%)"}, "vibrations": "calculated", "desorption": {"log10_rate_constant_per_second": {"r²SCAN+rVV10": [-2.5, 2.2, 5.5], "rev-vdW-DF2": [1.7, 5.7, 8.3], "optB88-vdW": [-1.9, 2.7, 5.9], "HSE06-D3(BJ)": [-2.4, 2.3, 5.5], "ωB97M-V": [-3.2, 1.7, 5.0], "spread": [4.9, 4.0, 3.3]}}}, "fastest_reaction_by_r²SCAN+rVV10_at_250_C": {"equation": "O–H* + Hf(NMe₂)₄ → O–Hf(NMe₂)₃* + HNMe₂", "doubts": ["Some of these results are doubtful; see the notes after them."], "sort": "exchange of its NMe₂ with the face's O–H", "lengths_at_its_top_Å": {"O–H, parting": 1.1, "H–N, forming": 1.5, "Hf–O, forming": 2.56}, "desorption_barrier_of_the_by_product_eV": {"r²SCAN+rVV10": 1.08, "rev-vdW-DF2": 0.94, "optB88-vdW": 1.08, "HSE06-D3(BJ)": 0.92, "ωB97M-V": 1.17, "spread": "0.25 eV (23%)"}, "vibrations": "calculated and estimated", "notes_on_the_results": {"doubts": ["Another proposed path, which might be lower, came to nothing in DFT."]}}, "other_reactions": [{"equation": "Hf(NMe₂)₄ → HfC₈H₂₄N₄(H)*, with what it took from the face in brackets", "no_result": "DFT followed it, but its top, its product or its rate was unsound, so its values are left out. As calculated it wasn't clearly faster than those that are given, though it might be."}, {"equation": "Hf(NMe₂)₄ → Hf(NMe₂)₃* + NMe₂*", "no_result": "DFT followed it, but its top, its product or its rate was unsound, so its values are left out. As calculated it wasn't clearly faster than those that are given, though it might be."}], "notes_on_the_results": {"doubts": ["The face has rearranged under the bound molecule, in that 1 of its Hf–O bonds parted. The binding includes that, and no barrier to it was searched for."]}}}, "inhibitor_on_the_clean_surfaces": {"Mo(110)": {"cell": "1.12 nm², 64 atoms before the gas, 3×3 k-points and 540 eV", "doubts": ["Some of these results are doubtful; see the notes after them."], "whole_molecule": {"held_by": "2 bonds between its Si and the face's Mo and 4 bonds between its O and the face's Mo", "shortest_distances_Å": {"its Si to the face's Mo": 2.6, "its O to the face's Mo": 2.15}, "its_most_stretched_bond": "Si–O, by 22%", "bader_charge_of_the_bound_molecule_e": -0.93, "binding_energy_eV": {"r²SCAN+rVV10": -2.03, "rev-vdW-DF2": -1.76, "optB88-vdW": -1.78, "spread": "0.27 eV (13%)"}, "vibrations": "calculated", "desorption": {"log10_prefactor_per_second_at_250_C": 21.5, "log10_rate_constant_per_second": {"r²SCAN+rVV10": [-2.1, 2.4, 5.5], "rev-vdW-DF2": [1.1, 5.0, 7.6], "optB88-vdW": [0.9, 4.8, 7.5], "spread": [3.2, 2.6, 2.1]}}}, "fastest_reaction_by_r²SCAN+rVV10_at_250_C": {"equation": "Si(nPr)(OMe)₃ → Si(nPr)(OMe)₂* + OMe*", "doubts": ["Some of these results are doubtful; see the notes after them."], "sort": "scission of its Si–OMe bond", "lengths_at_its_top_Å": {"Si–O, parting": 2.57}, "bader_charge_of_the_gas's_atoms_at_its_end_e": -1.19, "reaction_energy_eV": {"r²SCAN+rVV10": -3.01, "rev-vdW-DF2": -2.73, "optB88-vdW": -2.78, "spread": "0.28 eV (9%)"}, "vibrations": "calculated", "notes_on_the_results": {"doubts": ["Another proposed path, which might be lower, came to nothing in DFT.", "Its reaction energy is that of a lower form of the product, to which no way was calculated."]}}, "other_reactions": [{"equation": "Si(nPr)(OMe)₃ → SiC₅H₁₃O₂* + CH₂O* + H*, in which further bonds part too", "doubts": ["Some of these results are doubtful; see the notes after them."], "r²SCAN+rVV10": {"reaction_energy_eV": -3.41}, "notes_on_the_results": {"doubts": ["Bonds other than its own changed too, and the energies include that.", "Its reaction energy is that of a lower form of the product, to which no way was calculated."]}}], "notes_on_the_results": {"doubts": ["The bound molecule has a bond far longer than in the gas (Si–O, by 22%), so it's only loosely called whole."]}}, "HfO₂": {"cell": "1.19 nm², 105 atoms before the gas, 1×1 k-points and 540 eV", "whole_molecule": {"held_by": "1 bond between its O and the face's Hf and 1 hydrogen bond between its O and the face's H", "shortest_distances_Å": {"its O to the face's Hf": 2.37, "its O to the face's H": 1.99}, "bader_charge_of_the_bound_molecule_e": 0.01, "binding_energy_eV": {"r²SCAN+rVV10": -1.54, "rev-vdW-DF2": -1.2, "optB88-vdW": -1.58, "HSE06-D3(BJ)": -1.63, "ωB97M-V": -1.67, "spread": "0.47 eV (31%)"}, "vibrations": "calculated", "desorption": {"log10_prefactor_per_second_at_250_C": 20.7, "log10_rate_constant_per_second": {"r²SCAN+rVV10": [3.7, 7.0, 9.2], "rev-vdW-DF2": [7.8, 10.3, 12.0], "optB88-vdW": [3.3, 6.7, 8.9], "HSE06-D3(BJ)": [2.7, 6.2, 8.5], "ωB97M-V": [2.2, 5.7, 8.1], "spread": [5.6, 4.6, 3.9]}}}, "fastest_reaction_by_r²SCAN+rVV10_at_250_C": {"equation": "O–H* + Si(nPr)(OMe)₃ → O–Si(nPr)(OMe)₂* + MeOH", "sort": "exchange of its OMe with the face's O–H", "lengths_at_its_top_Å": {"O–H, parting": 1.24, "Si–O, parting": 1.88, "H–O, forming": 1.19, "Si–O, forming": 1.64}, "reaction_energy_with_the_by_product_in_the_gas_eV": {"r²SCAN+rVV10": -0.8, "rev-vdW-DF2": -0.69, "optB88-vdW": -0.84, "HSE06-D3(BJ)": -0.94, "ωB97M-V": -0.83, "spread": "0.25 eV (31%)"}, "the_same_with_the_product_settled_to_a_lower_form_which_the_rates_do_not_use_eV": {"r²SCAN+rVV10": -1.09, "rev-vdW-DF2": -0.87, "optB88-vdW": -1.13, "HSE06-D3(BJ)": -1.22, "ωB97M-V": -1.2, "spread": "0.35 eV (32%)"}, "desorption_barrier_of_the_by_product_eV": {"r²SCAN+rVV10": 1.14, "rev-vdW-DF2": 1.02, "optB88-vdW": 1.12, "HSE06-D3(BJ)": 1.05, "ωB97M-V": 1.12, "spread": "0.12 eV (11%)"}, "vibrations": "calculated", "log10_prefactor_per_second_at_250_C": 10.9}, "other_reactions": [{"equation": "Si(nPr)(OMe)₃ → Si(nPr)(OMe)₂* + OMe*, with further changes of bonds", "r²SCAN+rVV10": {"reaction_energy_eV": -1.93}, "notes_on_the_results": {"doubts": ["At 250 °C its product mostly falls back.", "Bonds other than its own changed too, and the energies include that.", "A path with a saddle 0.19 eV lower was passed over, for its poorer product or its other stages."]}}]}}, "inhibitor_layers": {"Mo(110)": {"form": "a layer of SiC₅H₁₃O₂ and CH₂O from Si(nPr)(OMe)₃, held by Si–Mo and O–Mo bonds (Si(nPr)(OMe)₃ → SiC₅H₁₃O₂* + CH₂O* + ½ H₂)", "doubts": ["Some of these results are doubtful; see the notes after them."], "molecules_in_the_cell": 3, "molecules_per_nm2": 2.0, "height_Å": 6.0, "bonds_to_the_face_of_its_largest_fragment": {"Si–Mo": {"for_each_molecule": 1.0, "mean_Å": 2.5}, "O–Mo": {"for_each_molecule": 1.7, "mean_Å": 2.25}}, "share_of_the_face_hidden_from_above": 0.97, "widest_opening_from_above_Å": 0.8, "widest_opening_with_one_missing_Å": 4.0, "energy_of_adding_the_first_eV": {"r²SCAN+rVV10": -2.9, "rev-vdW-DF2": -2.66, "optB88-vdW": -2.62, "spread": "0.28 eV (10%)"}, "loss_by_heat": {"equation": "C₅H₁₃O₂Si* → C₃H₇* + C₂H₆O₂Si*", "doubts": ["Some of these results are doubtful; see the notes after them."], "reaction_energy_eV": {"r²SCAN+rVV10": 0.28, "rev-vdW-DF2": 0.32, "optB88-vdW": 0.47, "spread": "0.19 eV (68%)"}, "vibrations": "calculated and estimated", "log10_rate_of_crossing_its_top_per_molecule_per_second": {"r²SCAN+rVV10": [3.3, 5.1, 6.4], "rev-vdW-DF2": [3.5, 5.3, 6.6], "optB88-vdW": [2.2, 4.3, 5.7], "spread": [1.3, 1.0, 0.9]}, "notes_on_the_results": {"doubts": ["By r²SCAN+rVV10 at 250 °C its product mostly falls back, so its rate of crossing is an upper limit on its decomposing by this path.", "A stretch of its way has no located saddle, and a higher one may lie there.", "In C₅H₁₃O₂Si* → C₃H₇* + C₂H₆O₂Si* nothing was followed to the gas. Its products lie where the path ended, which may be far above their lowest places. So the molecule may decompose nearly as fast as it crosses that top.", "Its molecules also rest on the face by a fully bonded N, O or S. Scissions at that atom weren't searched, so the layer may go far sooner than this."]}}, "loss_by_H₂O": {"equation": "C₅H₁₃O₂Si* + H₂O → C₅H₁₄O₂Si + OH*", "doubts": ["Some of these results are doubtful; see the notes after them."], "reaction_energy_with_the_by_product_in_the_gas_eV": {"r²SCAN+rVV10": 0.65, "rev-vdW-DF2": 0.54, "optB88-vdW": 0.68, "spread": "0.14 eV (22%)"}, "vibrations": "calculated", "log10_rate_per_molecule_per_second": {"r²SCAN+rVV10": [-9.4, -4.2, -1.3], "rev-vdW-DF2": [-7.2, -3.2, -0.6], "optB88-vdW": [-7.1, -2.9, -0.2], "spread": [2.3, 1.3, 1.1]}, "notes_on_the_results": {"doubts": ["Its path passes through a minimum at -2.00 eV in r²SCAN+rVV10, and its rate includes the wait there, with another state's vibrations standing in for that minimum's.", "The layer is crowded, in that its weakest molecule gains 1.0 eV less than a lone one in r²SCAN+rVV10. Any one molecule's loss can relieve that, so a fast loss may only thin the layer.", "At the end of the path of C₅H₁₃O₂Si* + H₂O → C₅H₁₄O₂Si + OH*, what should leave has one of its H atoms on the metal. So that state isn't the equation's products, and no energy is given for those on the surface."]}}, "notes_on_the_results": {"doubts": ["A lone molecule's first product reacted further as DFT relaxed it, and the layer is of what it became. In a crowded layer that might not happen.", "The program warned of the cell with 4 molecules (density in vacuum)."]}}, "HfO₂": {"form": "a layer of SiC₅H₁₃O₂ from Si(nPr)(OMe)₃, held by Si–O bonds, in place of some of the face's H (Si(nPr)(OMe)₃ + H* → SiC₅H₁₃O₂* + CH₄O)", "molecules_in_the_cell": 3, "molecules_per_nm2": 2.5, "height_Å": 4.5, "bonds_to_the_face": {"Si–O": {"for_each_molecule": 1.0, "mean_Å": 1.61}, "O–Hf": {"for_each_molecule": 0.7, "mean_Å": 2.52}}, "hydrogen_bonds": {"the face's O–H to its O": {"for_each_molecule": 0.7, "mean_Å": 1.82}}, "share_of_the_face_hidden_from_above": 0.96, "widest_opening_from_above_Å": 1.4, "widest_opening_with_one_missing_Å": 4.1, "face's_protons_left_in_the_cell": {"O–H": 5}, "energy_of_adding_the_first_eV": {"r²SCAN+rVV10": -1.0, "rev-vdW-DF2": -0.85, "optB88-vdW": -1.1, "HSE06-D3(BJ)": -1.19, "ωB97M-V": -1.07, "spread": "0.34 eV (34%)"}, "loss_by_heat": {"equation": "C₅H₁₃O₃Si* + H* → C₅H₁₄O₃Si", "doubts": ["Some of these results are doubtful; see the notes after them."], "note": "In r²SCAN+rVV10 its top is crossed far faster than this, and the rate is set by the escape of what leaves.", "reaction_energy_with_the_by_product_adsorbed_eV": {"r²SCAN+rVV10": 1.12, "rev-vdW-DF2": 0.99, "optB88-vdW": 1.06, "HSE06-D3(BJ)": 1.07, "ωB97M-V": 1.21, "spread": "0.22 eV (20%)"}, "reaction_energy_with_the_by_product_in_the_gas_eV": {"r²SCAN+rVV10": 2.25, "rev-vdW-DF2": 1.91, "optB88-vdW": 2.3, "HSE06-D3(BJ)": 2.2, "ωB97M-V": 2.36, "spread": "0.45 eV (20%)"}, "vibrations": "calculated", "log10_rate_per_molecule_per_second": {"r²SCAN+rVV10": [-3.9, 1.1, 4.4], "rev-vdW-DF2": [0.2, 4.3, 6.5], "optB88-vdW": [-4.5, 0.5, 3.9], "HSE06-D3(BJ)": [-3.2, 1.6, 4.8], "ωB97M-V": [-5.2, 0.0, 3.4], "spread": [5.4, 4.3, 3.1]}, "notes_on_the_results": {"doubts": ["A stretch of its way has no located saddle, and a higher one may lie there.", "The layer is crowded, in that its weakest molecule gains 0.5 eV less than a lone one in r²SCAN+rVV10. Any one molecule's loss can relieve that, so a fast loss may only thin the layer."]}}, "loss_by_H₂O": {"equation": "C₅H₁₃O₃Si* + H₂O → C₅H₁₄O₃Si + OH*", "doubts": ["Some of these results are doubtful; see the notes after them."], "reaction_energy_with_the_by_product_in_the_gas_eV": {"r²SCAN+rVV10": 0.92, "rev-vdW-DF2": 0.76, "optB88-vdW": 1.06, "HSE06-D3(BJ)": 0.99, "ωB97M-V": 1.02, "spread": "0.30 eV (33%)"}, "vibrations": "calculated", "log10_rate_per_molecule_per_second": {"r²SCAN+rVV10": [-0.5, -0.1, 0.2], "rev-vdW-DF2": [-1.5, -0.9, -0.6], "optB88-vdW": [-1.6, -0.5, -0.2], "HSE06-D3(BJ)": [-1.9, -1.3, -0.9], "ωB97M-V": [-1.8, -1.2, -0.7], "spread": [1.4, 1.2, 1.1]}, "notes_on_the_results": {"doubts": ["The layer is crowded, in that its weakest molecule gains 0.5 eV less than a lone one in r²SCAN+rVV10. Any one molecule's loss can relieve that, so a fast loss may only thin the layer."]}}}}, "precursor_on_a_full_layer": {"Mo(110)": {"note": "These take the layer as given, though r²SCAN+rVV10 doesn't show it to stay at 150 or 250 or 350 °C.", "cell": "1.54 nm², with 163 atoms in the slab and its layer, 2×2 k-points and a cutoff of 540 eV", "whole_molecule": {"held_by": "no bond or hydrogen bond, going by distances", "shortest_distances_Å": {"its Hf to an inhibitor's H": 2.91}, "height_of_its_Hf_above_the_undisturbed_layer's_highest_heavy_atom_Å": 2.0, "bader_charge_of_the_bound_molecule_e": 0.02, "binding_energy_eV": {"r²SCAN+rVV10": -0.79, "rev-vdW-DF2": -0.65, "optB88-vdW": -0.98, "spread": "0.33 eV (42%)"}, "vibrations": "estimated", "desorption": {"log10_prefactor_per_second_at_250_C": 19.1, "log10_rate_constant_per_second": {"r²SCAN+rVV10": [11.0, 12.6, "at once"], "rev-vdW-DF2": [12.7, "at once", "at once"], "optB88-vdW": [8.7, 10.7, 12.1], "spread": [4.0, null, null]}}}, "fastest_reaction_by_r²SCAN+rVV10_at_250_C": {"equation": "Hf(NMe₂)₄ → C₈H₂₃HfN₄* + H*, by C–H scission", "doubts": ["Some of these results are doubtful; see the notes after them."], "sort": "scission of one of its C–H bonds", "lengths_at_its_top_Å": {"C–H, parting": 1.6}, "vibrations": "estimated", "log10_prefactor_per_second_at_250_C": 10.7, "notes_on_the_results": {"doubts": ["By r²SCAN+rVV10 at 250 °C its H could return within a second, so its rate holds only if that H is carried off.", "The search moved inhibitors by up to 2.2 Å across the face, and the energies include that. No barrier to those moves was calculated, so the layer may block more than this shows."]}}, "other_reactions": [{"equation": "Hf(NMe₂)₄ → Hf(NMe₂)₃* + NMe₂*", "doubts": ["Some of these results are doubtful; see the notes after them."], "notes_on_the_results": {"doubts": ["At 250 °C its product mostly falls back.", "Its saddle wasn't followed down to the reactants and the products.", "The search moved inhibitors by up to 3.1 Å across the face, and the energies include that. No barrier to those moves was calculated, so the layer may block more than this shows."]}}, {"equation": "[C₅H₁₃O₂Si]* + Hf(NMe₂)₄ → NMe₂* + [C₅H₁₃O₂Si]Hf(NMe₂)₃*, where the inhibitor's group is in square brackets", "doubts": ["Some of these results are doubtful; see the notes after them."], "notes_on_the_results": {"doubts": ["Its saddle wasn't followed down to the reactants and the products.", "Its product is a neutral HfC₇H₂₁N₃O with no bond to the face or the layer, which could desorb. That wasn't calculated, so its rate isn't that of anything's staying, and leaves out any escape before that product falls back.", "Other bonds changed too, or an inhibitor was pushed up, and the energies include that."]}}]}, "HfO₂": {"note": "These take the layer as given, though r²SCAN+rVV10 doesn't show it to stay at 250 or 350 °C.", "cell": "1.19 nm², with 165 atoms in the slab and its layer, 1×1 k-points and a cutoff of 540 eV", "not_searched": ["The clean face's reaction Hf(NMe₂)₄ → Hf(NMe₂)₃* + NMe₂* wasn't searched here."], "whole_molecule": {"held_by": "no bond or hydrogen bond, going by distances", "shortest_distances_Å": {"its Hf to an inhibitor's H": 3.48}, "height_of_its_Hf_above_the_undisturbed_layer's_highest_heavy_atom_Å": 2.2, "bader_charge_of_the_bound_molecule_e": 0.01, "binding_energy_eV": {"r²SCAN+rVV10": -0.69, "rev-vdW-DF2": -0.58, "optB88-vdW": -0.91, "HSE06-D3(BJ)": -0.7, "ωB97M-V": -0.78, "spread": "0.33 eV (48%)"}, "vibrations": "estimated", "desorption": {"log10_rate_constant_per_second": {"r²SCAN+rVV10": [12.2, "at once", "at once"], "rev-vdW-DF2": ["at once", "at once", "at once"], "optB88-vdW": [9.5, 11.4, 12.6], "HSE06-D3(BJ)": [12.1, "at once", "at once"], "ωB97M-V": [11.1, 12.6, "at once"]}}}, "fastest_reaction_by_r²SCAN+rVV10_at_250_C": {"equation": "Hf(NMe₂)₄ → HfC₈H₂₄N₄(H)*, with what it took from the face in brackets", "doubts": ["Some of these results are doubtful; see the notes after them."], "sort": "a reaction in which the face's O–H bond parts", "lengths_at_its_top_Å": {"O–H, parting": 1.23, "N–H, forming": 1.33}, "vibrations": "estimated", "log10_prefactor_per_second_at_250_C": 8.8, "notes_on_the_results": {"doubts": ["By r²SCAN+rVV10 at 250 °C its product mostly falls back, so its rate rests on the assumed further step, and would be higher if that is quicker.", "Its saddle wasn't followed down to the reactants and the products.", "Other bonds changed too, or an inhibitor was pushed up, and the energies include that."]}}, "other_reactions": [{"equation": "O–H* + Hf(NMe₂)₄ → O–Hf(NMe₂)₃* + HNMe₂", "doubts": ["Some of these results are doubtful; see the notes after them."], "r²SCAN+rVV10": {"reaction_energy_with_the_by_product_in_the_gas_eV": 0.44}, "notes_on_the_results": {"doubts": ["Its saddle wasn't followed down to the reactants and the products.", "Other bonds changed too, or an inhibitor was pushed up, and the energies include that."]}}]}}, "precursor_on_a_layer_with_one_molecule_missing": {"Mo(110)": {"note": "These take the layer as given, though r²SCAN+rVV10 doesn't show it to stay at 150 or 250 or 350 °C.", "cell": "1.54 nm², with 138 atoms in the slab and its layer, 2×2 k-points and a cutoff of 540 eV", "not_searched": ["No further reaction was searched, since in the learned potential the precursor reacts freely with the face itself."], "whole_molecule": {"held_by": "bonding of its N to the face's Mo", "shortest_distances_Å": {"its N to the face's Mo": 2.44}, "height_of_its_Hf_above_the_undisturbed_layer's_highest_heavy_atom_Å": -0.8, "bader_charge_of_the_bound_molecule_e": -0.06, "binding_energy_eV": {"r²SCAN+rVV10": -0.94, "rev-vdW-DF2": -0.59, "optB88-vdW": -0.89, "spread": "0.35 eV (37%)"}, "vibrations": "estimated", "desorption": {"log10_rate_constant_per_second": {"r²SCAN+rVV10": [10.9, "at once", "at once"], "rev-vdW-DF2": ["at once", "at once", "at once"], "optB88-vdW": [11.5, "at once", "at once"]}}}, "fastest_reaction_by_r²SCAN+rVV10_at_250_C": {"equation": "Hf(NMe₂)₄ → C₈H₂₃HfN₄* + H*, by C–H scission", "doubts": ["Some of these results are doubtful; see the notes after them."], "sort": "scission of one of its C–H bonds", "lengths_at_its_top_Å": {"C–H, parting": 1.45}, "reaction_energy_eV": {"r²SCAN+rVV10": -1.75, "rev-vdW-DF2": -1.33, "optB88-vdW": -1.58, "spread": "0.42 eV (24%)"}, "vibrations": "estimated", "log10_prefactor_per_second_at_250_C": 13.0, "notes_on_the_results": {"doubts": ["By r²SCAN+rVV10 at 250 °C its H could return within a second, so its rate holds only if that H is carried off."]}}}}, "comparison": {"about": "These are calculated steps on ideal slabs, and no forecast of whether or where a film grows, even where the methods agree. A rule that we built on such steps called 22 of 50 published cases of selective deposition rightly (44%), where always saying “no selectivity” gets 25. What follows comes from the same states as the rates above. The precursor's uptake is how often an empty site gains it for at least a second. Where the bound molecule stays that long, every collision is assumed to count, less any that a calculated saddle before that state turns back. Otherwise it's the collisions times the chance of its likeliest reaction that leaves its central atom there. It has a range where a product can fall back or carry that atom off, or where the whole molecule, if it ignored its neighbours, would fill most sites but leaves within a second, as the further step that uses that state up takes a second or no time. Where r²SCAN+rVV10 has a by-product leave within that second, its calculated exit is the further step, and gives no range. By our own criterion the inhibitor stays where a lone molecule takes the layer's form within 100 s at 100 Pa, and then can't return to the gas within a second. A form that loses an H to a metal, or an acidic one to a bare metallic nitride's N or a metal's adsorbed O (whose hop to the metal is assumed), stays instead unless it's over 0.2 eV uphill in free energy, with that H adsorbed or gone as H₂ at 0.1 Pa, and always where we lack the H's energy. The layer is then taken to be complete, unless heat removes one of its molecules, or takes one over the top of a scission on a metal (other than a β hydrogen's), within a second, which may only thin it, and the precursor then has no rate. Nor has it where a form that wouldn't last crosses such a top, or loses one of two fragments other than H, sooner than it returns to the gas. Otherwise, where no form stays the surface is taken to be clean, though a few molecules may still break there, and where only another form does, whose layer wasn't calculated, the precursor has no rate. A layer is full by our own cut-off on what a further molecule gains, and a missing molecule's site is as it was before the inhibitor came. Further bonds, cross-links and reactions of a molecule's leftover ligands are left out, and only a few sorts of loss were searched. A form that has given off a by-product is assumed not to return, though on a hydroxylated oxide it might, by taking a neighbouring OH's proton.", "the_inhibitor's_fate": {"Mo(110)": {"note": "These leave out a possible way of decomposing, which wasn't searched.", "r²SCAN+rVV10": ["thins or decomposes", "thins or decomposes", "thins or decomposes"], "rev-vdW-DF2": ["thins or decomposes", "thins or decomposes", "thins or decomposes"], "optB88-vdW": ["thins or decomposes", "thins or decomposes", "thins or decomposes"]}, "HfO₂": {"r²SCAN+rVV10": ["stays", "thins or decomposes", "thins or decomposes"], "rev-vdW-DF2": ["thins or decomposes", "thins or decomposes", "thins or decomposes"], "optB88-vdW": ["stays", "thins or decomposes", "thins or decomposes"], "HSE06-D3(BJ)": ["stays", "thins or decomposes", "thins or decomposes"], "ωB97M-V": ["stays", "stays", "thins or decomposes"]}}, "log10_of_the_precursor's_uptake_on_Mo(110)_over_that_on_HfO₂": {"without the inhibitor": {"r²SCAN+rVV10": [0.0, 0.0, 0.0], "rev-vdW-DF2": [0.0, 0.0, 0.2], "optB88-vdW": [0.0, 0.0, 0.0], "spread": [0.0, 0.0, 0.2]}}, "at_250_C": {"the inhibitor": "By r²SCAN+rVV10, on Mo(110) the inhibitor thins or decomposes, and on HfO₂ it thins or decomposes. On Mo(110) heat breaks up a better-held molecule of the layer in very roughly 10^-5 s (C₅H₁₃O₂Si* → C₃H₇* + C₂H₆O₂Si*, +0.3 eV), though its fragments may rejoin. What that leaves can differ from the calculated gap. On Mo(110) the layer is of what a lone molecule went on to become (Si(nPr)(OMe)₃ → SiC₅H₁₃O₂* + CH₂O* + ½ H₂) after scission of one of its C–H bonds, which might not happen in a crowd. On HfO₂ heat removes a better-held molecule of the layer in very roughly 10^-1 s (C₅H₁₃O₃Si* + H* → C₅H₁₄O₃Si, +2.2 eV), which may only thin it, as it's crowded. What that leaves can differ from the calculated gap. On HfO₂ H₂O removes a better-held molecule of the layer in about 10^0 s (C₅H₁₃O₃Si* + H₂O → C₅H₁₄O₃Si + OH*, +0.9 eV), which may only thin it, as it's crowded. What that leaves can differ from the calculated gap. By ωB97M-V, on HfO₂ it stays.", "without the inhibitor": "By r²SCAN+rVV10, on Mo(110) the precursor binds by 3.7 eV and stays, and is assumed to be taken up at every collision, which is an upper limit, as any barrier on its way in is left out. On HfO₂ the precursor is taken up by reacting (O–H* + Hf(NMe₂)₄ → O–Hf(NMe₂)₃* + HNMe₂), at about 10^4 s⁻¹. Its calculated uptake is within tenfold on the two by all 3 methods. It's over 1 s⁻¹ on both by all 3 methods."}}}